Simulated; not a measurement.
{"formula": "Y4MgV3O12", "space_group": "P-1", "property": "infrared spectrum", "method": {"name": "r²SCAN+U (U = 1 eV on V), from the harmonic vibrations at Γ and the Born charges, with those charges from Berry phases, and with the electronic permittivity in HSE06", "program": "dft", "known_error": "In our tests of r²SCAN on 200 measured infrared and Raman lines of 41 crystals, half of the frequencies were within 1.6% and nine in ten within 7%, soft ones worst, but no intensity was compared with a measurement; none of those tests was on a magnet."}, "notes": ["In our tests HSE06's electronic permittivity was 5% below the measured one in MnO, and 7 to 25% below PBEsol+U's in four oxides.", "By symmetry, the optical modes are 24Ag, seen in Raman spectra alone; and 33Au, seen in infrared spectra alone.", "Only a few kinds of bond are examined in naming a mode's motion, so it may also stretch others.", "The lines are at their harmonic, transverse frequencies. Stability away from Γ wasn't calculated. Intensities are areas, averaged over directions and for a mole of the formula as it's written. A relative one has the largest as 100, and is null where symmetry forbids the line. Only the main shares of the kinetic energy are given.", "The remaining notes are on the crystal's structure and ground state.", "In our tests on oxides, the gap in r²SCAN with a U missed measured ones by 0.5 eV on average, and was about as often too wide as too narrow.", "r²SCAN+U can choose the wrong magnetic order, or give one to a crystal that really has none."], "caution": "Some of these results are doubtful; see the notes after them.", "structure": {"cell": {"a": 5.261, "b": 5.584, "c": 7.62, "alpha": 90.12, "beta": 89.83, "gamma": 91.22}, "sites": [["Y", "2i", 0.0254, 0.5736, 0.7508], ["Y", "2i", 0.4916, 0.0635, 0.7498], ["Mg", "1a", 0, 0, 0], ["V", "1b", 0, 0, 0.5], ["V", "1e", 0.5, 0.5, 0], ["V", "1h", 0.5, 0.5, 0.5], ["O", "2i", 0.1065, 0.0422, 0.2535], ["O", "2i", 0.1916, 0.3038, 0.558], ["O", "2i", 0.2088, 0.3161, 0.9464], ["O", "2i", 0.3145, 0.7988, 0.556], ["O", "2i", 0.3158, 0.7968, 0.943], ["O", "2i", 0.3841, 0.5414, 0.2451]], "relaxed_in": "r²SCAN+U (U = 1 eV on V)", "starting_structure": "a guess, made by putting other elements into another crystal's structure, and relaxing or resizing it with learned potentials"}, "values": {"infrared_active_lines": 33, "strongest_line_cm-1": 304, "its_intensity_km_per_mol": 1580, "total_intensity_km_per_mol": 20256, "highest_polar_longitudinal_frequency_cm-1": 736, "lines": [{"frequency_cm-1": 109, "symmetry": "Au", "relative_intensity": 0, "raman_active": false, "kinetic_energy": "Y 72%, O 18%"}, {"frequency_cm-1": 134, "symmetry": "Au", "relative_intensity": 4, "raman_active": false, "kinetic_energy": "Y 76%, V 17%"}, {"frequency_cm-1": 139, "symmetry": "Ag", "relative_intensity": null, "raman_active": true, "kinetic_energy": "Y 91%"}, {"frequency_cm-1": 146, "symmetry": "Ag", "relative_intensity": null, "raman_active": true, "kinetic_energy": "Y 95%"}, {"frequency_cm-1": 153, "symmetry": "Au", "relative_intensity": 7, "raman_active": false, "kinetic_energy": "Y 71%, V 20%"}, {"frequency_cm-1": 160, "symmetry": "Ag", "relative_intensity": null, "raman_active": true, "kinetic_energy": "Y 88%"}, {"frequency_cm-1": 165, "symmetry": "Au", "relative_intensity": 49, "raman_active": false, "kinetic_energy": "O 56%, Y 27%, V 16%"}, {"frequency_cm-1": 171, "symmetry": "Ag", "relative_intensity": null, "raman_active": true, "kinetic_energy": "Y 68%, O 32%"}, {"frequency_cm-1": 174, "symmetry": "Ag", "relative_intensity": null, "raman_active": true, "kinetic_energy": "Y 75%, O 25%"}, {"frequency_cm-1": 190, "symmetry": "Au", "relative_intensity": 41, "raman_active": false, "kinetic_energy": "V 39%, O 33%, Y 25%"}, {"frequency_cm-1": 204, "symmetry": "Au", "relative_intensity": 68, "raman_active": false, "kinetic_energy": "O 45%, Y 30%, V 20%"}, {"frequency_cm-1": 209, "symmetry": "Au", "relative_intensity": 26, "raman_active": false, "kinetic_energy": "V 35%, Y 28%, O 25%"}, {"frequency_cm-1": 211, "symmetry": "Ag", "relative_intensity": null, "raman_active": true, "kinetic_energy": "Y 94%"}, {"frequency_cm-1": 229, "symmetry": "Au", "relative_intensity": 47, "raman_active": false, "kinetic_energy": "Y 41%, V 26%, O 25%"}, {"frequency_cm-1": 250, "symmetry": "Au", "relative_intensity": 4, "raman_active": false, "kinetic_energy": "V 72%, O 19%"}, {"frequency_cm-1": 255, "symmetry": "Ag", "relative_intensity": null, "raman_active": true, "kinetic_energy": "O 75%, Y 25%"}, {"frequency_cm-1": 266, "symmetry": "Ag", "relative_intensity": null, "raman_active": true, "kinetic_energy": "O 76%, Y 24%"}, {"frequency_cm-1": 275, "symmetry": "Au", "relative_intensity": 5, "raman_active": false, "kinetic_energy": "O 46%, V 43%"}, {"frequency_cm-1": 280, "symmetry": "Au", "relative_intensity": 38, "raman_active": false, "kinetic_energy": "O 43%, V 41%, Mg 15%"}, {"frequency_cm-1": 304, "symmetry": "Au", "relative_intensity": 100, "raman_active": false, "kinetic_energy": "O 40%, V 31%, Mg 18%"}, {"frequency_cm-1": 311, "symmetry": "Ag", "relative_intensity": null, "raman_active": true, "kinetic_energy": "O 92%"}, {"frequency_cm-1": 315, "symmetry": "Ag", "relative_intensity": null, "raman_active": true, "kinetic_energy": "O 95%"}, {"frequency_cm-1": 324, "symmetry": "Au", "relative_intensity": 6, "raman_active": false, "kinetic_energy": "O 65%"}, {"frequency_cm-1": 328, "symmetry": "Au", "relative_intensity": 24, "raman_active": false, "kinetic_energy": "O 54%, V 30%"}, {"frequency_cm-1": 342, "symmetry": "Au", "relative_intensity": 65, "raman_active": false, "kinetic_energy": "V 57%, O 29%"}, {"frequency_cm-1": 343, "symmetry": "Ag", "relative_intensity": null, "raman_active": true, "kinetic_energy": "O 97%"}, {"frequency_cm-1": 348, "symmetry": "Ag", "relative_intensity": null, "raman_active": true, "kinetic_energy": "O 95%"}, {"frequency_cm-1": 359, "symmetry": "Au", "relative_intensity": 26, "raman_active": false, "kinetic_energy": "O 45%, V 24%, Mg 19%"}, {"frequency_cm-1": 361, "symmetry": "Au", "relative_intensity": 28, "raman_active": false, "kinetic_energy": "V 54%, O 35%"}, {"frequency_cm-1": 368, "symmetry": "Au", "relative_intensity": 10, "raman_active": false, "kinetic_energy": "V 50%, O 46%"}, {"frequency_cm-1": 375, "symmetry": "Au", "relative_intensity": 51, "raman_active": false, "kinetic_energy": "O 39%, Mg 39%, V 15%"}, {"frequency_cm-1": 388, "symmetry": "Ag", "relative_intensity": null, "raman_active": true, "kinetic_energy": "O 94%"}, {"frequency_cm-1": 393, "symmetry": "Au", "relative_intensity": 69, "raman_active": false, "kinetic_energy": "O 56%, V 23%, Mg 18%"}, {"frequency_cm-1": 397, "symmetry": "Au", "relative_intensity": 88, "raman_active": false, "kinetic_energy": "O 50%, V 40%"}, {"frequency_cm-1": 405, "symmetry": "Au", "relative_intensity": 77, "raman_active": false, "kinetic_energy": "O 56%, V 22%, Mg 16%"}, {"frequency_cm-1": 416, "symmetry": "Ag", "relative_intensity": null, "raman_active": true, "kinetic_energy": "O 97%"}, {"frequency_cm-1": 431, "symmetry": "Au", "relative_intensity": 92, "raman_active": false, "kinetic_energy": "O 70%, V 18%"}, {"frequency_cm-1": 436, "symmetry": "Au", "relative_intensity": 82, "raman_active": false, "kinetic_energy": "O 36%, V 33%, Mg 25%"}, {"frequency_cm-1": 440, "symmetry": "Ag", "relative_intensity": null, "raman_active": true, "kinetic_energy": "O 98%"}, {"frequency_cm-1": 466, "symmetry": "Ag", "relative_intensity": null, "raman_active": true, "kinetic_energy": "O 100%"}, {"frequency_cm-1": 478, "symmetry": "Au", "relative_intensity": 61, "raman_active": false, "kinetic_energy": "O 74%, V 18%"}, {"frequency_cm-1": 483, "symmetry": "Ag", "relative_intensity": null, "raman_active": true, "kinetic_energy": "O 99%"}, {"frequency_cm-1": 495, "symmetry": "Ag", "relative_intensity": null, "raman_active": true, "kinetic_energy": "O 99%", "motion": "stretches V–O"}, {"frequency_cm-1": 500, "symmetry": "Ag", "relative_intensity": null, "raman_active": true, "kinetic_energy": "O 99%"}, {"frequency_cm-1": 509, "symmetry": "Au", "relative_intensity": 14, "raman_active": false, "kinetic_energy": "O 88%", "motion": "stretches V–O"}, {"frequency_cm-1": 511, "symmetry": "Au", "relative_intensity": 23, "raman_active": false, "kinetic_energy": "O 90%", "motion": "stretches V–O"}, {"frequency_cm-1": 519, "symmetry": "Ag", "relative_intensity": null, "raman_active": true, "kinetic_energy": "O 100%", "motion": "stretches V–O"}, {"frequency_cm-1": 521, "symmetry": "Au", "relative_intensity": 7, "raman_active": false, "kinetic_energy": "O 95%"}, {"frequency_cm-1": 531, "symmetry": "Au", "relative_intensity": 28, "raman_active": false, "kinetic_energy": "O 85%", "motion": "stretches V–O"}, {"frequency_cm-1": 535, "symmetry": "Au", "relative_intensity": 31, "raman_active": false, "kinetic_energy": "O 95%", "motion": "stretches V–O"}, {"frequency_cm-1": 546, "symmetry": "Au", "relative_intensity": 38, "raman_active": false, "kinetic_energy": "O 87%", "motion": "stretches V–O"}, {"frequency_cm-1": 548, "symmetry": "Ag", "relative_intensity": null, "raman_active": true, "kinetic_energy": "O 100%"}, {"frequency_cm-1": 578, "symmetry": "Au", "relative_intensity": 37, "raman_active": false, "kinetic_energy": "O 82%, V 16%", "motion": "stretches V–O"}, {"frequency_cm-1": 595, "symmetry": "Au", "relative_intensity": 37, "raman_active": false, "kinetic_energy": "O 81%, V 17%", "motion": "stretches V–O"}, {"frequency_cm-1": 625, "symmetry": "Ag", "relative_intensity": null, "raman_active": true, "kinetic_energy": "O 97%", "motion": "stretches V–O"}, {"frequency_cm-1": 661, "symmetry": "Ag", "relative_intensity": null, "raman_active": true, "kinetic_energy": "O 100%", "motion": "stretches V–O"}, {"frequency_cm-1": 680, "symmetry": "Ag", "relative_intensity": null, "raman_active": true, "kinetic_energy": "O 100%", "motion": "stretches V–O"}]}, "ground_state": {"method": "r²SCAN+U", "program": "dft", "energy_above_hull_meV_per_atom": 1, "magnetic_order": "antiferromagnetic"}, "notes_on_the_results": {"notes": ["The second strongest line, at 431 cm⁻¹, is 92% as strong as the strongest, so a small error could make them change places.", "The Born charges, as means over directions and each element's atoms, are 3.88 for Y, 2.39 for Mg, 4.00 for V and −2.49 for O. A line's dipole needn't follow from the mean Born charges, since their principal values run from 2.40 to 5.66 for V and from −3.67 to −1.57 for O."]}, "run_times": {"this_property": ["r²SCAN+U finite-difference Γ-point phonons with their ground state (40 atoms, 90 k-points, spin-polarised): 1.9 h on 16 vCPUs (AMD EPYC).", "r²SCAN+U single point with Berry-phase polarisation, 61 runs (40 atoms, 5×5×5 k-mesh, spin-polarised): 1.7 to 8.0 min each on 16 vCPUs, summing to 3.6 h.", "HSE06 single point (40 atoms, 16 k-points, spin-polarised): 47 min on 16 vCPUs (AMD EPYC).", "HSE06 DFPT permittivity and Born charges with their ground state (40 atoms, 16 k-points, further k-points of its own for the field's response, spin-polarised): 15 min on 32 vCPUs (AMD EPYC).", "Together these used 109 vCPU-hours."]}}